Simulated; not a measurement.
{"formula": "Li2SrCeF8", "space_group": "I-4", "property": "refractive index and optical absorption", "method": {"name": "r²SCAN by independent particles, moved to HSE06's gap, without excitons, local fields, phonons or spin–orbit coupling", "program": "dft", "known_error": "In our tests on 54 crystals with direct gaps over 1.2 eV, it missed the refractive index measured below the gap by 3% on average, while Abbe numbers were about a quarter too high, and absorption near the edge was often only half the measured."}, "notes": ["r²SCAN misplaces the f levels of Ce, so the transitions from or to them are unreliable.", "The onsets share the error of HSE06's gap. In our three tests on gaps that end in an empty f level, HSE06 without spin–orbit coupling lay 0 to 1.1 eV above the measured optical gap.", "Coordinates of k are in the reciprocal axes of the conventional cell.", "The remaining notes are on the crystal's structure and ground state.", "The gap of a halide in r²SCAN is typically 25 to 35% too narrow, by our tests."], "caution": "Some of these results are doubtful; see the notes after them.", "structure": {"cell": {"a": 5.261, "c": 11.339}, "sites": [["Li", "2a", 0, 0, 0], ["Li", "2c", 0, 0.5, 0.25], ["Sr", "2b", 0, 0, 0.5], ["Ce", "2d", 0, 0.5, 0.75], ["F", "8g", 0.1411, 0.2726, 0.9111], ["F", "8g", 0.1698, 0.7777, 0.3215]], "relaxed_in": "r²SCAN", "starting_structure": "a calculated one from the Alexandria database"}, "values": {"refractive_index_at_long_wavelengths": 1.55, "electronic_permittivity": 2.41, "refractive_index_at_589_nm": 1.58, "refractive_index_at_589_nm_by_polarisation": {"across c": 1.57, "along c": 1.6}, "birefringence_at_long_wavelengths": 0.03, "birefringence_at_589_nm": 0.034, "abbe_number": 32, "onset_of_direct_absorption_at_1_per_μm_eV": 4.81, "onset_above_band_gap_eV": 0.01, "onset_of_direct_absorption_at_10_per_μm_eV": 4.86, "direct_absorption_at_589_nm_per_μm": 0, "efficiency_of_an_ideal_solar_cell_0.5_μm_thick_by_direct_absorption_percent": 0.0}, "ground_state": {"method": "r²SCAN", "program": "dft", "energy_above_hull_meV_per_atom": 4, "magnetic_order": "none"}, "notes_on_the_results": {"notes": ["Every transition is moved up by 1.78 eV, which makes the least direct gap 4.80 eV, as in HSE06. That is also its band gap.", "The transition across r²SCAN's least direct gap, at a point near k = (0.06, 0.37, 1), is forbidden or nearly so: its Kane energy 2|p|²/m is under 0.01 eV. No transition at that point up to 3.0 eV higher has a mean Kane energy of 1 eV. But absorption is strong just above that gap, so the transition across the least direct gap doesn't describe the edge.", "The polarisations' onsets lie close together: their spread, from where one reaches 1 per μm to where all do, is 0.02 eV.", "Up to 12 eV, the mean ε₂, smoothed by 0.1 eV, has peaks of 2.4 at 5.2 eV, 0.98 at 6.6 eV and 1.1 at 7.2 eV.", "Spin–orbit coupling, which is left out, narrows the least direct gap by 0.16 eV, and may move the onsets by as much."]}, "run_times": {"this_property": ["HSE06 single point with band energies (12 atoms, 32 k-points, bands at 5 k-points): 34 s on 16 vCPUs (Intel Xeon).", "r²SCAN single point with independent-particle optics (12 atoms, 128 k-points, 94 bands, k·p interpolation between the k-points): 49 s on 4 vCPUs (Intel Xeon).", "r²SCAN single point with independent-particle optics (12 atoms, 128 k-points, 1 k-point for the optics, 36 empty bands): 40 s on 4 vCPUs (Intel Xeon).", "Together these used 15 vCPU-minutes."]}}